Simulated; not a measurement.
{"formula": "In7IrVO8", "space_group": "F-43m", "property": "Mössbauer parameters", "of": {"nucleus": "193Ir"}, "method": {"name": "r²SCAN", "program": "dft", "known_error": "These runs use the DFT code's usual PAW data, as the ground state did."}, "notes": ["The hyperfine field rests on the calculated magnetic order, leaves out its orbital and dipolar parts, which can be as large, and isn't given as a value. It has hardly been tested at this nucleus, and may be several times off.", "Spin–orbit coupling is left out, which can move the gradients at and beside In and Ir. In our tests it moved some heavy elements' by next to nothing, and Bi's in Bi₂Se₃ by over half.", "The gradients are those of the magnetic state, whose order, uneven filling of the orbitals or slight distortion can give a site a gradient or an asymmetry that the structure's symmetry forbids.", "The remaining notes are on the crystal's structure and ground state.", "r²SCAN can choose the wrong magnetic order, or give one to a crystal that really has none."], "caution": "The crystal's structure or ground state is in some doubt; see the notes after the results.", "structure": {"cell": {"a": 10.186}, "sites": [["In", "4a", 0, 0, 0], ["In", "24g", 0.5009, 0.25, 0.25], ["Ir", "4c", 0.25, 0.25, 0.25], ["V", "4b", 0.5, 0.5, 0.5], ["O", "16e", 0.6023, 0.6023, 0.6023], ["O", "16e", 0.8801, 0.8801, 0.8801]], "relaxed_in": "r²SCAN", "starting_structure": "a calculated one from the Open Quantum Materials Database"}, "values": {"sites": {"Ir": {"isomer_shift_mm_per_s": -0.52, "quadrupole_splitting_mm_per_s": 0.49, "Vzz_1e21_V_per_m2": 3.17, "asymmetry": 0.01, "Vzz_axis": "along ⟨100⟩ (towards a neighbouring In)", "contact_hyperfine_field_T": null}}}, "ground_state": {"method": "r²SCAN", "program": "dft", "energy_above_hull_meV_per_atom": 0, "magnetic_order": "antiferromagnetic", "kind_of_order_is_decided_in_this_method": false}, "notes_on_the_results": {"notes": ["The parameters are for atoms at rest. Velocities are for the γ ray of 73 keV. The splitting has the sign of eQVzz, for the ground level's tabulated quadrupole moment Q of +751 mb (Stone, IAEA, INDC(NDS)-0833, 2021).", "At Ir the calculation gives a contact hyperfine field of zero.", "By Löwdin's projections in the DFT code, Ir's d orbitals hold 8.27 electrons, and dxy + dx²−y² − (dxz + dyz)/2 − dz² is +0.02, with z along the axis of Vzz. These counts move charge from anions to cations, so they compare only between sites with like neighbours, and to about 0.03 electron. A positive imbalance makes Vzz more positive, but uneven p orbitals, which aren't counted, often outweigh it.", "The isomer shift is against Ir metal, from the density at the nucleus by a straight line that is fitted to the measured shifts of 7 sites. So few sites make the known error itself unsure, and five of them are complex ions, which we calculated in salts of our own choice.", "The structure's symmetry would allow no gradient at Ir, but the magnetic order, or a distortion too slight to be shown, breaks that symmetry.", "The remaining notes are on the crystal's structure and ground state.", "The magnetic order is undecided, since the orders that were compared may have ended in different structures or states.", "A distortion to a lower symmetry shifts atoms by up to 0.04 Å, which is averaged out in the structure that is given.", "The ground state's band edges weren't searched for again with spin–orbit coupling, so its gap with that may be too wide.", "Without a U, the gap in r²SCAN of a compound with moments on an open d shell can be several times too narrow."]}, "run_times": {"this_property": ["r²SCAN single point with electric field gradients (34 atoms, 72 k-points, spin-polarised): 3.9 min on 4 vCPUs (Intel Xeon).", "r²SCAN single point (34 atoms, 72 k-points, spin-polarised): 1.7 min on 16 vCPUs (AMD EPYC).", "Together these used 43 vCPU-minutes."]}}